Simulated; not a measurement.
{"formula": "InPuSnCl6", "space_group": "P4_2nm", "property": "magnetic ground state among collinear orders", "method": {"name": "r²SCAN+U (U = 1 eV on Pu)", "program": "dft", "known_error": "Our tests don't give its error for the magnetic order of a compound of Np or Pu, and it can choose the wrong order, or give one to a crystal that really has none."}, "notes": ["The moments are spins alone, and a site's is that within a sphere whose radius is about 0.4 of its atom's shortest bond.", "The values with spin–orbit coupling rest on a further run, with no atom moved and the spins started along c. All the others leave it out. A small change in an actinide's spin doesn't show that the coupling matters little.", "The moments on plutonium are the spins alone, without the orbital moment, which opposes the spin and is usually as large or larger. The real moments on plutonium, and their order, may be quite different, or they may vanish. With five 5f electrons plutonium's real moment is about 1 μB at most, and with six it is zero, so a larger spin here doesn't mean a larger real moment."], "caution": "Some of these results are doubtful; see the notes after them.", "structure": {"cell": {"a": 6.809, "c": 13.117}, "sites": [["In", "2a", 0, 0, 0], ["Pu", "2a", 0, 0, 0.3339], ["Sn", "2a", 0, 0, 0.6684], ["Cl", "4c", 0.1794, 0.1794, 0.496], ["Cl", "4c", 0.2032, 0.2032, 0.1873], ["Cl", "4c", 0.2151, 0.2151, 0.8185]], "relaxed_in": "r²SCAN+U (U = 1 eV on Pu)", "starting_structure": "a calculated one from the Alexandria database"}, "values": {"magnetic_order": "ferromagnetic", "kind_of_order_is_decided_in_this_method": false, "net_moment_μB_per_formula_unit": 5.0, "magnetisation_T": 0.19, "site_moments_μB": {"Pu": 4.73}, "with_spin_orbit": {"sizes_of_spin_moments_μB": {"Pu": 4.56}, "net_spin_moment_μB_per_formula_unit": 4.85}, "without_it_on_the_same_k_points": {"sizes_of_spin_moments_μB": {"Pu": 4.73}, "net_spin_moment_μB_per_formula_unit": 5.0}, "list_of_orders": [{"order": "parallel spins", "energy_meV_per_magnetic_atom": 0}, {"order": "spins opposed in all of the Pu–Pu pairs at 6.81 Å and all at 8.14 Å", "energy_meV_per_magnetic_atom": 0.0}, {"order": "spins opposed in all of the Pu–Pu pairs at 6.81 Å and half at 8.14 Å", "energy_meV_per_magnetic_atom": 0.1}, {"order": "spins opposed in half of the Pu–Pu pairs at 6.81 Å and half at 8.14 Å", "energy_meV_per_magnetic_atom": 0.1}]}, "ground_state": {"method": "r²SCAN+U", "program": "dft", "energy_above_hull_meV_per_atom": 82}, "notes_on_the_results": {"notes": ["By their coarse meshes of k-points, the list's energies can be several meV off.", "The lowest orders that were compared lie within 1 meV per magnetic atom of each other, so in this method the crystal would order only below about 10 K, if at all, unless other pairs of spins couple more strongly.", "The magnetic order is undecided, since the lowest states are too close to rank with confidence. One of them has opposed spins and no net moment, and the values are for another.", "This is the lowest state found from seven collinear starts. The list's distances and energies, per Pu, are from rougher runs with fewer k-points, on the structure relaxed from parallel spins. With the full k-points, and relaxed only where that promised a gain, the best other state lies within 0.1 meV per Pu of it. The gap depends on the order: in r²SCAN+U and on the same k-points, another state, with opposed spins and no net moment, has a gap that is 0.10 eV wider. The list leaves out further states, from +0.1 up.", "The electrons with a U may settle in several states, and this is the lowest that a search found in this cell."]}}